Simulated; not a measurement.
{"formula": "SrAs3", "space_group": "C2/m", "property": "surface energy and work function", "of": {"face": "(1 1 0)", "terminations": ["As, with As at 1.09 Å beneath it as cut", "Sr, with As at 1.21 Å beneath it as cut"]}, "method": {"name": "r²SCAN+rVV10 on a slab", "program": "dft", "known_error": "In our r²SCAN tests, work functions were 0.2 eV too low on average and up to 0.7 (37 faces of 16 crystals), and five elements' mean surface energies within 21% of measurement; compounds' are untested."}, "notes": ["The surface stress is rough: in our test on one face of a metal, it went from 0.8 to 1.9 N/m with the mesh and the thickness.", "The cut breaks 17.4 Sr–As (3.12 to 3.51 Å) and 2.9 As–As (2.45 Å) bonds per nm², for the two new faces together.", "The slab's two sides differ, so its energy and stress are their means, and any pair of numbers is in the order of the terminations.", "The slab is bare and stoichiometric. A learned potential (PET-OMat) chose its cut and starting positions, from which r²SCAN+rVV10 relaxed it, with its middle held. A reconstruction may have been missed, and no other thickness was tried."], "caution": "Some of these results are doubtful; see the notes after them.", "values": {"mean_surface_energy_J_per_m2": 0.76, "work_function_eV": null, "mean_tensile_surface_stress_averaged_over_directions_N_per_m": 0.7, "outer_atoms_move_out_from_slab_middle_A": [{"As": -0.5}, {"Sr": -0.46}]}, "structure": {"cell": {"a": 9.61, "b": 7.674, "c": 5.88, "beta": 112.77}, "sites": [["Sr", "4i", 0.1634, 0, 0.3344], ["As", "4i", 0.4962, 0, 0.7873], ["As", "8j", 0.1387, 0.2324, 0.8059]], "relaxed_in": "r²SCAN+rVV10", "starting_structure": "a calculated one from the Materials Project", "slab": {"atoms": 24, "thickness_A": 17.4, "surface_cell": {"a": 5.88, "b": 6.15, "gamma": 72.4}}}, "ground_state": {"method": "r²SCAN+rVV10", "program": "dft", "energy_above_hull_meV_per_atom": 0, "magnetic_order": "none"}, "notes_on_the_results": {"notes": ["The crystal has next to no gap, but the slab has one of 0.28 eV, and its Fermi level is taken at the middle of that. So its levels are unreliable, and aren't given as values.", "Relaxing forms new As–As bonds of 2.41 Å in place of severed ones.", "It moves As atoms by up to 2.1 Å, so the values are of a face that has rearranged, and may no longer end as it was cut.", "Another cut of this face gives 0.86 J/m²."]}, "run_times": {"this_property": ["The learned potential PET-OMat, first guess at the structure, which DFT may not use (8 atoms): 10 s on 4 vCPUs (Intel Xeon).", "The learned potential PET-OMat, screening and relaxations of candidate slabs, 3 runs (at most 112 atoms): from 48 s (1 face) to 3.9 min (12 faces) on 16 vCPUs (AMD EPYC), summing to 5.8 min.", "r²SCAN+rVV10 relaxation in a fixed cell, 6 runs (cell with vacuum): from 44 s (24 atoms, 36 k-points, 7 steps) to 3.5 min (48 atoms, 18 k-points, 7 steps) on 16 vCPUs (AMD EPYC), summing to 11 min.", "r²SCAN+rVV10 single point, 10 runs: from 14 s (8 atoms, 972 k-points) to 2.1 min (24 atoms, 90 k-points, cell with vacuum) on 16 vCPUs (AMD EPYC), summing to 11 min.", "r²SCAN+rVV10 single point with band energies, 2 runs (24 atoms, cell with vacuum): 2.4 min (72 k-points, bands at 20 k-points) and 2.8 min (90 k-points, bands at 29 k-points) on 16 vCPUs (AMD EPYC).", "Together these used 8.9 vCPU-hours.", "These runs were for 6 cuts of its faces together."]}}